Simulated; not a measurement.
{"formula": "Y3RhO6", "space_group": "R-3", "property": "refractive index and optical absorption", "method": {"name": "r²SCAN by independent particles, moved to HSE06's gap, without excitons, local fields, phonons or spin–orbit coupling", "program": "dft", "known_error": "In our tests on 54 crystals with direct gaps over 1.2 eV, it missed the refractive index measured below the gap by 3% on average, while Abbe numbers were about a quarter too high, and absorption near the edge was often only half the measured."}, "notes": ["If this gap lies between the filled and the empty d levels of Rh, excitations within that shell can absorb light far below it.", "The onsets share the error of HSE06's gap. In our tests on 13 compounds of Ru, Rh or Os without moments, to which it gave under 2.3 eV, HSE06's gap was always wider than the measured one, by 0.35 eV on average.", "Coordinates of k are in the reciprocal axes of the conventional cell.", "The remaining notes are on the crystal's structure and ground state.", "In our tests on compounds of Rh, Ir, Pd, Pt or Au with oxygen or a halogen, the gap in r²SCAN was typically 30 to 50% narrower than HSE06's, which may itself be too wide."], "values": {"refractive_index_at_long_wavelengths": 2.03, "electronic_permittivity": 4.13, "refractive_index_at_589_nm": 2.08, "refractive_index_at_589_nm_by_polarisation": {"across c": 2.09, "along c": 2.04}, "birefringence_at_long_wavelengths": 0.044, "birefringence_at_589_nm": 0.049, "abbe_number": 31, "onset_of_direct_absorption_at_1_per_μm_eV": 3.99, "onset_above_band_gap_eV": 0.12, "onset_of_direct_absorption_at_10_per_μm_eV": 4.13, "direct_absorption_at_589_nm_per_μm": 0, "efficiency_of_an_ideal_solar_cell_0.5_μm_thick_by_direct_absorption_percent": 0.0}, "structure": {"cell": {"a": 9.46, "c": 10.572}, "sites": [["Y", "18f", 0.0439, 0.2668, 0.1982], ["Rh", "3a", 0, 0, 0], ["Rh", "3b", 0, 0, 0.5], ["O", "18f", 0.0291, 0.1885, 0.885], ["O", "18f", 0.0296, 0.207, 0.4025]], "relaxed_in": "r²SCAN", "starting_structure": "a calculated one from the Alexandria database"}, "ground_state": {"method": "r²SCAN", "program": "dft", "energy_above_hull_meV_per_atom": 32, "magnetic_order": "none"}, "notes_on_the_results": {"notes": ["Every transition is moved up by 1.58 eV, which makes the least direct gap 3.87 eV, as in HSE06. That is also its band gap.", "The transition across r²SCAN's least direct gap, at the zone-boundary point k = (0.5, 0.5, 0), is forbidden or nearly so: its Kane energy 2|p|²/m is under 0.01 eV. The first transition at that point whose mean Kane energy is 1 eV or more lies 2.55 eV higher.", "The polarisations' onsets lie close together: their spread, from where one reaches 1 per μm to where all do, is 0.01 eV.", "Up to 11 eV, the mean ε₂, smoothed, has peaks of 1.0 at 4.7 eV, 6.5 at 6.5 eV, 6.0 at 8.2 eV and 4.8 at 10.3 eV."]}, "run_times": {"this_property": ["HSE06 single point with band energies (20 atoms, 54 k-points, bands at 2 k-points): 36 s on 16 vCPUs (AMD EPYC).", "r²SCAN single point with independent-particle optics, 2 runs (20 atoms, 81 k-points): 22 s (1 k-point for the optics, 69 empty bands) and 5.5 min (100 empty bands) on 4 vCPUs (AMD EPYC).", "Together these used 33 vCPU-minutes."]}}